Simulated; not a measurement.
{"formula": "PtAsP", "space_group": "P2_13", "property": "electric field gradients and quadrupole couplings", "method": {"name": "r²SCAN", "program": "dft", "known_error": "In our tests on 74 crystals, 83 quadrupole couplings of various elements lay typically 10% from the measured ones, and within 25% four times in five, though small ones can be far off."}, "notes": ["The gradients are for atoms at rest. Vzz is the tensor's principal value of largest size. A coupling is the size of eQVzz/h, for the isotope's tabulated quadrupole moment Q (Stone, IAEA, INDC(NDS)-0833, 2021).", "Spin–orbit coupling is left out, which can move the gradients at and beside Pt. In our tests it moved some heavy elements' by next to nothing, and Bi's in Bi₂Se₃ by over half."], "values": {"sites": {"Pt": {"Vzz_1e21_V_per_m2": null}, "As": {"Vzz_1e21_V_per_m2": 6.75, "asymmetry": 0.0, "Vzz_axis": "along ⟨111⟩ (towards a neighbouring P)", "isotope": "75As", "quadrupole_coupling_size_MHz": 50.8, "highest_NQR_line_MHz": 25.4}, "P": {"Vzz_1e21_V_per_m2": 2.92, "asymmetry": 0.0}}}, "structure": {"cell": {"a": 5.866}, "sites": [["Pt", "4a", 0.2591, 0.2591, 0.2591], ["As", "4a", 0.636, 0.636, 0.636], ["P", "4a", 0.8628, 0.8628, 0.8628]], "relaxed_in": "r²SCAN", "starting_structure": "a calculated one from the Materials Project"}, "ground_state": {"method": "r²SCAN", "program": "dft", "energy_above_hull_meV_per_atom": 17, "magnetic_order": "none"}, "notes_on_the_results": {"notes": ["In 10²¹ V/m², Vzz comes out as −4.93 (asymmetry 0.00) at Pt. That isn't given as a value, since it's what is left of large parts that cancel, on which our codes have disagreed.", "Among the atoms of As, Vzz lies along 4 different directions.", "By Löwdin's projections, As's p orbital along the axis of Vzz holds 1.00 electrons, and the two across it 1.22 each on average. These counts move charge from anions to cations, so they compare only between sites with like neighbours, and to about 0.03 electron. In our tests such counts followed large changes of a gradient, but not always those of about 10%.", "The remaining notes are on the crystal's structure and ground state.", "At its size, the gap in r²SCAN is typically 20 to 40% too narrow, by our tests, and can be under half the real one."]}, "run_times": {"this_property": ["r²SCAN single point with electric field gradients (12 atoms, 250 k-points): 12 s on 4 vCPUs (AMD EPYC).", "r²SCAN single point (12 atoms, 250 k-points): 15 s on 4 vCPUs (AMD EPYC).", "Together these used 1.8 vCPU-minutes."]}}